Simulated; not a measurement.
{"series": "the reactions of one O vacancy (at O201, a vacancy of O) in a stack of SiO₂ on Si(001), by the reagent", "what_changes": "the reagent", "about": "These values are gathered from the members' own records, and the series may have further members that aren't given here. A pair of members is compared in the methods that have both. The methods disagree on it if two put it in opposite orders, each by more than any stated margin, and it's otherwise too close to tell if one is within that margin. Signs are counted likewise. A percentage is null where the mean size is within the margin. Agreement between methods doesn't show that they're right.", "quantities": [{"quantity": "the barrier from the start, in eV", "methods_and_checks": [{"for": ["H that leaves"], "about": "Plane-wave PAW DFT, with waves that fade out about a cutoff of 510 eV and end at 561, the one k-point (¼, ¼, ¼) and 0.01 eV of Gaussian smearing. A learned potential proposed each route, and r²SCAN and HSE06 each relaxed its ends and its elastic band, unless a member's note says otherwise. The other hybrids are single points on HSE06's path, and the other functionals on r²SCAN's. Each member has its own lowest route, so the partner atoms can differ, as well as what the series changes. A route has a start and an end. Each is this route's own local minimum, with the reactants or the products side by side, and their lowest form can lie well under it. Against 10 measured activation energies of H₂'s reaction with dangling bonds and of the H's loss, with zero-point terms, HSE06 was 0.35 eV off on average (16% of their size). That missed our marks, but beat predicting no change between like cases. The others' mean misses were: HISS 0.36 eV (17%), r²SCAN 0.39 eV (18%). At the Si and Ge of a channel, its barriers counted from H₂ in the gas were on average 0.33 eV too low (21%), and its energies to free an H atom 0.48 eV too high (18%). Some of the measured barriers count from H₂ dissolved in the oxide, which could move that first error by 0.1 eV (6%) either way. Those are all in Si, SiGe, SiC or SiO₂, and no other material's, passivant's or step's energy was checked."}, {"for": ["HCl", "HF", "an H atom"], "about": "Plane-wave PAW DFT, with waves that fade out about a cutoff of 510 eV and end at 561, the one k-point (¼, ¼, ¼) and 0.01 eV of Gaussian smearing. A learned potential proposed each route, and r²SCAN and HSE06 each relaxed its ends and its elastic band, unless a member's note says otherwise. The other hybrids are single points on HSE06's path, and the other functionals on r²SCAN's. Each member has its own lowest route, so the partner atoms can differ, as well as what the series changes. A route has a start and an end. Each is this route's own local minimum, with the reactants or the products side by side, and their lowest form can lie well under it. A site alone was relaxed once from the clean stack's structure, with no search for lower forms. Against 10 measured activation energies of H₂'s reaction with dangling bonds and of the H's loss, with zero-point terms, HSE06 was 0.35 eV off on average (16% of their size). That missed our marks, but beat predicting no change between like cases. The others' mean misses were: HISS 0.36 eV (17%), r²SCAN 0.39 eV (18%). At the Si and Ge of a channel, its barriers counted from H₂ in the gas were on average 0.33 eV too low (21%), and its energies to free an H atom 0.48 eV too high (18%). Some of the measured barriers count from H₂ dissolved in the oxide, which could move that first error by 0.1 eV (6%) either way. Those are all in Si, SiGe, SiC or SiO₂, and no other material's, passivant's or step's energy was checked."}], "members": [{"member": "H that leaves", "note": "The step is Si–H–Si → Si–Si + H on a nearby anion, in a cell of charge +1.", "HSE06": 2.19, "HISS": 2.4, "r²SCAN": 2.22}, {"member": "HCl", "note": "The step is Si–Si + HCl → Si–Cl + H–Si. In HSE06 the program warned that an end may lie above its minimum, which would make the barrier from it too low. In HSE06 and r²SCAN an atom over 5 Å away moves by over 0.4 Å between the ends, so the energies may include a change in the stack itself.", "HSE06": 2.04, "HISS": 2.12, "r²SCAN": 1.94, "r²SCAN+rVV10": 1.95, "RPBE": 2.05}, {"member": "HF", "note": "The step is Si–Si + HF → Si–F + H–Si.", "HSE06": 0.8, "HISS": 0.86, "r²SCAN": 0.65, "r²SCAN+rVV10": 0.65, "RPBE": 0.6}, {"member": "an H atom", "note": "The step is Si–Si + a free H atom → Si• + H–Si, or a bridge of H. In HSE06 the program warned that an end may lie above its minimum, which would make the barrier from it too low. In HSE06 an atom over 5 Å away moves by over 0.4 Å between the ends, so the energies may include a change in the stack itself. In HSE06 the path passes a well of at least 0.82 eV, so it is more than one step, and only one of its tops was climbed. In HSE06 the path dips at least 0.68 eV under its start on that side of the top, so the barrier from that dip is higher. In r²SCAN the path from the start has to climb at least 0.50 eV out of a well past the top, which is more than its barrier. So no rate is given that way. In r²SCAN the path passes a well of at least 0.50 eV, so it is more than one step, and only one of its tops was climbed. An H lies between its bonds at only one of HSE06's and r²SCAN's tops. So r²SCAN's zero-point terms may not suit the hybrids' barriers, and neither the hybrids' rates nor an isotope ratio is given.", "r²SCAN": 0.17, "r²SCAN+rVV10": 0.17, "RPBE": 0.26}], "agreement": {"margin": 0.05, "all methods": {"on_each_member's_sign": {"agree": 4, "disagree": 0}, "on_each_pair's_order": {"agree": 5, "disagree": 0}}, "HSE06 against r²SCAN": {"on_each_member's_sign": {"agree": 3, "disagree": 0}, "on_each_pair's_order": {"agree": 3, "disagree": 0}, "mean_difference": 0.0733, "mean_absolute_difference_as_percent_of_the_mean_size": 5.8, "mean_absolute_difference_in_changes_between_members_as_percent_of_their_mean_size": 11.5}, "HISS against r²SCAN": {"on_each_member's_sign": {"agree": 3, "disagree": 0}, "on_each_pair's_order": {"agree": 3, "disagree": 0}, "mean_difference": 0.19, "mean_absolute_difference_as_percent_of_the_mean_size": 11.9, "mean_absolute_difference_in_changes_between_members_as_percent_of_their_mean_size": 1.9}, "r²SCAN+rVV10 against r²SCAN": {"on_each_member's_sign": {"agree": 3, "disagree": 0}, "on_each_pair's_order": {"agree": 3, "disagree": 0}, "mean_difference": 0.00333, "mean_absolute_difference_as_percent_of_the_mean_size": 0.4, "mean_absolute_difference_in_changes_between_members_as_percent_of_their_mean_size": 0.6}, "RPBE against r²SCAN": {"on_each_member's_sign": {"agree": 3, "disagree": 0}, "on_each_pair's_order": {"agree": 3, "disagree": 0}, "mean_difference": 0.05, "mean_absolute_difference_as_percent_of_the_mean_size": 9.1, "mean_absolute_difference_in_changes_between_members_as_percent_of_their_mean_size": 9.0}}}, {"quantity": "the reverse barrier, in eV", "methods_and_checks": [{"for": ["H that leaves"], "about": "Plane-wave PAW DFT, with waves that fade out about a cutoff of 510 eV and end at 561, the one k-point (¼, ¼, ¼) and 0.01 eV of Gaussian smearing. A learned potential proposed each route, and r²SCAN and HSE06 each relaxed its ends and its elastic band, unless a member's note says otherwise. The other hybrids are single points on HSE06's path, and the other functionals on r²SCAN's. Each member has its own lowest route, so the partner atoms can differ, as well as what the series changes. A route has a start and an end. Each is this route's own local minimum, with the reactants or the products side by side, and their lowest form can lie well under it. Against 10 measured activation energies of H₂'s reaction with dangling bonds and of the H's loss, with zero-point terms, HSE06 was 0.35 eV off on average (16% of their size). That missed our marks, but beat predicting no change between like cases. The others' mean misses were: HISS 0.36 eV (17%), r²SCAN 0.39 eV (18%). At the Si and Ge of a channel, its barriers counted from H₂ in the gas were on average 0.33 eV too low (21%), and its energies to free an H atom 0.48 eV too high (18%). Some of the measured barriers count from H₂ dissolved in the oxide, which could move that first error by 0.1 eV (6%) either way. Those are all in Si, SiGe, SiC or SiO₂, and no other material's, passivant's or step's energy was checked."}, {"for": ["HCl", "HF", "an H atom"], "about": "Plane-wave PAW DFT, with waves that fade out about a cutoff of 510 eV and end at 561, the one k-point (¼, ¼, ¼) and 0.01 eV of Gaussian smearing. A learned potential proposed each route, and r²SCAN and HSE06 each relaxed its ends and its elastic band, unless a member's note says otherwise. The other hybrids are single points on HSE06's path, and the other functionals on r²SCAN's. Each member has its own lowest route, so the partner atoms can differ, as well as what the series changes. A route has a start and an end. Each is this route's own local minimum, with the reactants or the products side by side, and their lowest form can lie well under it. A site alone was relaxed once from the clean stack's structure, with no search for lower forms. Against 10 measured activation energies of H₂'s reaction with dangling bonds and of the H's loss, with zero-point terms, HSE06 was 0.35 eV off on average (16% of their size). That missed our marks, but beat predicting no change between like cases. The others' mean misses were: HISS 0.36 eV (17%), r²SCAN 0.39 eV (18%). At the Si and Ge of a channel, its barriers counted from H₂ in the gas were on average 0.33 eV too low (21%), and its energies to free an H atom 0.48 eV too high (18%). Some of the measured barriers count from H₂ dissolved in the oxide, which could move that first error by 0.1 eV (6%) either way. Those are all in Si, SiGe, SiC or SiO₂, and no other material's, passivant's or step's energy was checked."}], "members": [{"member": "H that leaves", "note": "The step is Si–H–Si → Si–Si + H on a nearby anion, in a cell of charge +1.", "HSE06": 1.8, "HISS": 1.94, "r²SCAN": 1.69}, {"member": "HCl", "note": "The step is Si–Si + HCl → Si–Cl + H–Si. In HSE06 the program warned that an end may lie above its minimum, which would make the barrier from it too low. In HSE06 and r²SCAN an atom over 5 Å away moves by over 0.4 Å between the ends, so the energies may include a change in the stack itself.", "HSE06": 1.56, "HISS": 1.7, "r²SCAN": 1.51, "r²SCAN+rVV10": 1.52, "RPBE": 1.39}, {"member": "HF", "note": "The step is Si–Si + HF → Si–F + H–Si.", "HSE06": 2.69, "HISS": 2.93, "r²SCAN": 2.61, "r²SCAN+rVV10": 2.59, "RPBE": 2.33}, {"member": "an H atom", "note": "The step is Si–Si + a free H atom → Si• + H–Si, or a bridge of H. In HSE06 the program warned that an end may lie above its minimum, which would make the barrier from it too low. In HSE06 an atom over 5 Å away moves by over 0.4 Å between the ends, so the energies may include a change in the stack itself. In HSE06 the path passes a well of at least 0.82 eV, so it is more than one step, and only one of its tops was climbed. In HSE06 the path dips at least 0.68 eV under its start on that side of the top, so the barrier from that dip is higher. In r²SCAN the path from the start has to climb at least 0.50 eV out of a well past the top, which is more than its barrier. So no rate is given that way. In r²SCAN the path passes a well of at least 0.50 eV, so it is more than one step, and only one of its tops was climbed. An H lies between its bonds at only one of HSE06's and r²SCAN's tops. So r²SCAN's zero-point terms may not suit the hybrids' barriers, and neither the hybrids' rates nor an isotope ratio is given.", "r²SCAN": 1.02, "r²SCAN+rVV10": 1.01, "RPBE": 1.06}], "agreement": {"margin": 0.05, "all methods": {"on_each_member's_sign": {"agree": 4, "disagree": 0}, "on_each_pair's_order": {"agree": 5, "disagree": 0}}, "HSE06 against r²SCAN": {"on_each_member's_sign": {"agree": 3, "disagree": 0}, "on_each_pair's_order": {"agree": 3, "disagree": 0}, "mean_difference": 0.08, "mean_absolute_difference_as_percent_of_the_mean_size": 4.1, "mean_absolute_difference_in_changes_between_members_as_percent_of_their_mean_size": 5.5}, "HISS against r²SCAN": {"on_each_member's_sign": {"agree": 3, "disagree": 0}, "on_each_pair's_order": {"agree": 3, "disagree": 0}, "mean_difference": 0.253, "mean_absolute_difference_as_percent_of_the_mean_size": 13.1, "mean_absolute_difference_in_changes_between_members_as_percent_of_their_mean_size": 11.8}, "r²SCAN+rVV10 against r²SCAN": {"on_each_member's_sign": {"agree": 3, "disagree": 0}, "on_each_pair's_order": {"agree": 3, "disagree": 0}, "mean_difference": -0.00667, "mean_absolute_difference_as_percent_of_the_mean_size": 0.8, "mean_absolute_difference_in_changes_between_members_as_percent_of_their_mean_size": 1.9}, "RPBE against r²SCAN": {"on_each_member's_sign": {"agree": 3, "disagree": 0}, "on_each_pair's_order": {"agree": 3, "disagree": 0}, "mean_difference": -0.12, "mean_absolute_difference_as_percent_of_the_mean_size": 8.6, "mean_absolute_difference_in_changes_between_members_as_percent_of_their_mean_size": 20.1}}}, {"quantity": "the reaction energy, in eV", "methods_and_checks": [{"for": ["H that leaves"], "about": "Plane-wave PAW DFT, with waves that fade out about a cutoff of 510 eV and end at 561, the one k-point (¼, ¼, ¼) and 0.01 eV of Gaussian smearing. A learned potential proposed each route, and r²SCAN and HSE06 each relaxed its ends and its elastic band, unless a member's note says otherwise. The other hybrids are single points on HSE06's path, and the other functionals on r²SCAN's. Each member has its own lowest route, so the partner atoms can differ, as well as what the series changes. A route has a start and an end. Each is this route's own local minimum, with the reactants or the products side by side, and their lowest form can lie well under it. Against 10 measured activation energies of H₂'s reaction with dangling bonds and of the H's loss, with zero-point terms, HSE06 was 0.35 eV off on average (16% of their size). That missed our marks, but beat predicting no change between like cases. The others' mean misses were: HISS 0.36 eV (17%), r²SCAN 0.39 eV (18%). At the Si and Ge of a channel, its barriers counted from H₂ in the gas were on average 0.33 eV too low (21%), and its energies to free an H atom 0.48 eV too high (18%). Some of the measured barriers count from H₂ dissolved in the oxide, which could move that first error by 0.1 eV (6%) either way. Those are all in Si, SiGe, SiC or SiO₂, and no other material's, passivant's or step's energy was checked."}, {"for": ["HCl", "HF", "an H atom"], "about": "Plane-wave PAW DFT, with waves that fade out about a cutoff of 510 eV and end at 561, the one k-point (¼, ¼, ¼) and 0.01 eV of Gaussian smearing. A learned potential proposed each route, and r²SCAN and HSE06 each relaxed its ends and its elastic band, unless a member's note says otherwise. The other hybrids are single points on HSE06's path, and the other functionals on r²SCAN's. Each member has its own lowest route, so the partner atoms can differ, as well as what the series changes. A route has a start and an end. Each is this route's own local minimum, with the reactants or the products side by side, and their lowest form can lie well under it. A site alone was relaxed once from the clean stack's structure, with no search for lower forms. Against 10 measured activation energies of H₂'s reaction with dangling bonds and of the H's loss, with zero-point terms, HSE06 was 0.35 eV off on average (16% of their size). That missed our marks, but beat predicting no change between like cases. The others' mean misses were: HISS 0.36 eV (17%), r²SCAN 0.39 eV (18%). At the Si and Ge of a channel, its barriers counted from H₂ in the gas were on average 0.33 eV too low (21%), and its energies to free an H atom 0.48 eV too high (18%). Some of the measured barriers count from H₂ dissolved in the oxide, which could move that first error by 0.1 eV (6%) either way. Those are all in Si, SiGe, SiC or SiO₂, and no other material's, passivant's or step's energy was checked."}], "members": [{"member": "H that leaves", "note": "The step is Si–H–Si → Si–Si + H on a nearby anion, in a cell of charge +1.", "HSE06": 0.38, "HISS": 0.46, "r²SCAN": 0.53}, {"member": "HCl", "note": "The step is Si–Si + HCl → Si–Cl + H–Si. In HSE06 the program warned that an end may lie above its minimum, which would make the barrier from it too low. In HSE06 and r²SCAN an atom over 5 Å away moves by over 0.4 Å between the ends, so the energies may include a change in the stack itself.", "HSE06": 0.47, "HISS": 0.42, "r²SCAN": 0.43, "r²SCAN+rVV10": 0.43, "RPBE": 0.65}, {"member": "HF", "note": "The step is Si–Si + HF → Si–F + H–Si.", "HSE06": -1.89, "HISS": -2.07, "r²SCAN": -1.96, "r²SCAN+rVV10": -1.93, "RPBE": -1.73}, {"member": "an H atom", "note": "The step is Si–Si + a free H atom → Si• + H–Si, or a bridge of H. In HSE06 the program warned that an end may lie above its minimum, which would make the barrier from it too low. In HSE06 an atom over 5 Å away moves by over 0.4 Å between the ends, so the energies may include a change in the stack itself. In HSE06 the path passes a well of at least 0.82 eV, so it is more than one step, and only one of its tops was climbed. In HSE06 the path dips at least 0.68 eV under its start on that side of the top, so the barrier from that dip is higher. In r²SCAN the path from the start has to climb at least 0.50 eV out of a well past the top, which is more than its barrier. So no rate is given that way. In r²SCAN the path passes a well of at least 0.50 eV, so it is more than one step, and only one of its tops was climbed. An H lies between its bonds at only one of HSE06's and r²SCAN's tops. So r²SCAN's zero-point terms may not suit the hybrids' barriers, and neither the hybrids' rates nor an isotope ratio is given.", "HSE06": -0.8, "HISS": -0.82, "LC-ωPBE": -0.83, "r²SCAN": -0.86, "r²SCAN+rVV10": -0.83, "RPBE": -0.81}], "agreement": {"margin": 0.05, "all methods": {"on_each_member's_sign": {"agree": 4, "disagree": 0}, "on_each_pair's_order": {"agree": 5, "disagree": 1}}, "HISS against HSE06": {"on_each_member's_sign": {"agree": 4, "disagree": 0}, "on_each_pair's_order": {"agree": 5, "disagree": 0, "too_close_to_tell": 1}, "mean_difference": -0.0425, "mean_absolute_difference_as_percent_of_the_mean_size": 9.3, "mean_absolute_difference_in_changes_between_members_as_percent_of_their_mean_size": 9.8}, "r²SCAN against HSE06": {"on_each_member's_sign": {"agree": 4, "disagree": 0}, "on_each_pair's_order": {"agree": 5, "disagree": 1}, "mean_difference": -0.005, "mean_absolute_difference_as_percent_of_the_mean_size": 9.0, "mean_absolute_difference_in_changes_between_members_as_percent_of_their_mean_size": 8.2}, "r²SCAN+rVV10 against HSE06": {"on_each_member's_sign": {"agree": 3, "disagree": 0}, "on_each_pair's_order": {"agree": 3, "disagree": 0}, "mean_difference": -0.0367, "mean_absolute_difference_as_percent_of_the_mean_size": 3.5, "mean_absolute_difference_in_changes_between_members_as_percent_of_their_mean_size": 0.4}, "RPBE against HSE06": {"on_each_member's_sign": {"agree": 3, "disagree": 0}, "on_each_pair's_order": {"agree": 3, "disagree": 0}, "mean_difference": 0.11, "mean_absolute_difference_as_percent_of_the_mean_size": 11.1, "mean_absolute_difference_in_changes_between_members_as_percent_of_their_mean_size": 8.1}}}, {"quantity": "the top's height over the separated reactants, with the site neutral, any molecule in the gas and any carrier at the band edge of Si, in eV", "methods_and_checks": ["Plane-wave PAW DFT, with waves that fade out about a cutoff of 510 eV and end at 561, the one k-point (¼, ¼, ¼) and 0.01 eV of Gaussian smearing. A learned potential proposed each route, and r²SCAN and HSE06 each relaxed its ends and its elastic band, unless a member's note says otherwise. The other hybrids are single points on HSE06's path, and the other functionals on r²SCAN's. Each member has its own lowest route, so the partner atoms can differ, as well as what the series changes. A route has a start and an end. Each is this route's own local minimum, with the reactants or the products side by side, and their lowest form can lie well under it. A site alone was relaxed once from the clean stack's structure, with no search for lower forms. Against 10 measured activation energies of H₂'s reaction with dangling bonds and of the H's loss, with zero-point terms, HSE06 was 0.35 eV off on average (16% of their size). That missed our marks, but beat predicting no change between like cases. The others' mean misses were: HISS 0.36 eV (17%), r²SCAN 0.39 eV (18%). At the Si and Ge of a channel, its barriers counted from H₂ in the gas were on average 0.33 eV too low (21%), and its energies to free an H atom 0.48 eV too high (18%). Some of the measured barriers count from H₂ dissolved in the oxide, which could move that first error by 0.1 eV (6%) either way. Those are all in Si, SiGe, SiC or SiO₂, and no other material's, passivant's or step's energy was checked."], "members": [{"member": "HCl", "note": "The step is Si–Si + HCl → Si–Cl + H–Si. In HSE06 the program warned that an end may lie above its minimum, which would make the barrier from it too low. In HSE06 and r²SCAN an atom over 5 Å away moves by over 0.4 Å between the ends, so the energies may include a change in the stack itself.", "HSE06": 2.67, "HISS": 2.64, "r²SCAN": 2.31, "r²SCAN+rVV10": 2.03, "RPBE": 3.26}, {"member": "HF", "note": "The step is Si–Si + HF → Si–F + H–Si.", "HSE06": 1.71, "HISS": 1.73, "r²SCAN": 1.31, "r²SCAN+rVV10": 1.15, "RPBE": 2.01}, {"member": "an H atom", "note": "The step is Si–Si + a free H atom → Si• + H–Si, or a bridge of H. In HSE06 the program warned that an end may lie above its minimum, which would make the barrier from it too low. In HSE06 an atom over 5 Å away moves by over 0.4 Å between the ends, so the energies may include a change in the stack itself. In HSE06 the path passes a well of at least 0.82 eV, so it is more than one step, and only one of its tops was climbed. In HSE06 the path dips at least 0.68 eV under its start on that side of the top, so the barrier from that dip is higher. In r²SCAN the path from the start has to climb at least 0.50 eV out of a well past the top, which is more than its barrier. So no rate is given that way. In r²SCAN the path passes a well of at least 0.50 eV, so it is more than one step, and only one of its tops was climbed. An H lies between its bonds at only one of HSE06's and r²SCAN's tops. So r²SCAN's zero-point terms may not suit the hybrids' barriers, and neither the hybrids' rates nor an isotope ratio is given.", "r²SCAN": 0.1, "r²SCAN+rVV10": 0.03, "RPBE": 0.43}], "agreement": {"margin": 0.05, "all methods": {"on_each_member's_sign": {"agree": 2, "disagree": 0, "too_close_to_tell": 1}, "on_each_pair's_order": {"agree": 3, "disagree": 0}}, "r²SCAN+rVV10 against r²SCAN": {"on_each_member's_sign": {"agree": 2, "disagree": 0, "too_close_to_tell": 1}, "on_each_pair's_order": {"agree": 3, "disagree": 0}, "mean_difference": -0.17, "mean_absolute_difference_as_percent_of_the_mean_size": 13.7, "mean_absolute_difference_in_changes_between_members_as_percent_of_their_mean_size": 9.5}, "RPBE against r²SCAN": {"on_each_member's_sign": {"agree": 3, "disagree": 0}, "on_each_pair's_order": {"agree": 3, "disagree": 0}, "mean_difference": 0.66, "mean_absolute_difference_as_percent_of_the_mean_size": 53.2, "mean_absolute_difference_in_changes_between_members_as_percent_of_their_mean_size": 28.1}, "HSE06 against r²SCAN": {"on_each_member's_sign": {"agree": 2, "disagree": 0}, "on_each_pair's_order": {"agree": 1, "disagree": 0}, "mean_difference": 0.38, "mean_absolute_difference_as_percent_of_the_mean_size": 21.0, "mean_absolute_difference_in_changes_between_members_as_percent_of_their_mean_size": 4.0}, "HISS against r²SCAN": {"on_each_member's_sign": {"agree": 2, "disagree": 0}, "on_each_pair's_order": {"agree": 1, "disagree": 0}, "mean_difference": 0.375, "mean_absolute_difference_as_percent_of_the_mean_size": 20.7, "mean_absolute_difference_in_changes_between_members_as_percent_of_their_mean_size": 9.0}}}]}